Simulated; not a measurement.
{"formula": "La2Cu4AgSn3", "space_group": "P-4m2", "property": "plasma frequency and Fermi velocity", "method": {"name": "r²SCAN", "program": "The DFT code and BoltzTraP2 26.3.1", "known_error": "In our tests on 28 metals, its plasma frequencies missed the measured ones by 13% in the median and were mostly too high, most of all in the magnets Fe and FeSn, at 1.7 and 2.6 times the measured."}, "notes": ["BoltzTraP2 interpolated the bands from 654 irreducible k-points. The sums over the Fermi surface are at 300 K, without spin–orbit coupling. The plasma frequency is Drude's, unscreened. All electrons are taken to have one mean free path λ, which isn't calculated. Correlations that make electrons heavier are left out."], "values": {"plasma_frequency_eV": 4.06, "rms_fermi_velocity_1e5_m_per_s": 6.24, "resistivity_times_mean_free_path_1e-16_ohm_m2": 20.2, "lowest_plasma_frequency_eV": 3.15, "highest_plasma_frequency_eV": 4.45, "resistivity_times_mean_free_path_along_best_axis_1e-16_ohm_m2": 17.1, "resistivity_times_mean_free_path_along_worst_axis_1e-16_ohm_m2": 31.2}, "structure": {"cell": {"a": 4.499, "c": 10.364}, "sites": [["La", "2g", 0, 0.5, 0.241], ["Cu", "1a", 0, 0, 0], ["Cu", "1b", 0.5, 0.5, 0], ["Cu", "2g", 0, 0.5, 0.6255], ["Ag", "1c", 0.5, 0.5, 0.5], ["Sn", "1d", 0, 0, 0.5], ["Sn", "2g", 0, 0.5, 0.87]], "relaxed_in": "r²SCAN", "starting_structure": "a calculated one from the Alexandria database"}, "ground_state": {"method": "r²SCAN", "program": "dft", "energy_above_hull_meV_per_atom": 25, "magnetic_order": "none"}, "notes_on_the_results": {"notes": ["The plasma frequency is 4.45 eV in the ab plane and 3.15 along c, with a root mean square of 4.06. On their own k-mesh, these sums have 0.34 states per eV and atom at the Fermi level.", "The resistivity times λ is 17.1 × 10⁻¹⁶ Ω m² in the ab plane and 31.2 along c, with a harmonic mean of 20.2."]}, "run_times": {"this_property": ["r²SCAN single point with band energies (10 atoms, 216 k-points, bands at 50 k-points): 26 s on 4 vCPUs (AMD EPYC).", "r²SCAN single point with band energies, 6 runs (10 atoms, 216 k-points): from 16 s (bands at 105 k-points) to 43 s (bands at 654 k-points) on 16 vCPUs (AMD EPYC), summing to 3.1 min.", "BoltzTraP2, band interpolation and Boltzmann transport, 4 runs (10 atoms, 6 bands): from 6 s (50 irreducible k-points) to 9 s (654 irreducible k-points) on 4 vCPUs (AMD EPYC), summing to 28 s.", "Together these used 53 vCPU-minutes."]}}